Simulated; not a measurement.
{"series": "Core levels after adsorption of compounds of Hf on amorphous SiO₂ with 4.1 OH per nm²", "what_changes": "the ligands", "about": "These values are gathered from the members' own records, and the series may have further members that aren't given here. A pair of members is compared in the methods that have both. The methods disagree on it if two put it in opposite orders, each by more than any stated margin, and it's otherwise too close to tell if one is within that margin. Signs are counted likewise. A percentage is null where the mean size is within the margin. Agreement between methods doesn't show that they're right.", "quantities": [{"quantity": "Hf 4f7/2 binding energy from the clean face's vacuum level, in eV", "methods_and_checks": ["Plane-wave PAW DFT in VASP 6.6.1, as the difference of total energies with and without a core hole, corrected on a surface for the hole's periodic images. Each functional takes the same structure, which r²SCAN+rVV10 in our DFT code relaxed, mostly from a learned potential's proposal. Each element's binding energies are tied to one measured line, so the functionals' agreement on their size shows little, and it's their changes between members that test them. The runs have a frozen core, and on our test molecules r²SCAN's 2p shifts of Al, Si, P and S were on average 6 to 7% larger than all-electron PySCF's, by up to 0.6 eV, and some metals' were off by as large a share or more. A small shift whose initial- and final-state parts nearly cancel can be off by a larger one. A member with unlike atoms of an element gives the sort that its note names. Unless the quantity names an element, that atom can be of another element from one member to the next, as the one that binds comes first. Outside metals each face has its own zero, its vacuum level, so a change of binding energy between faces includes that of their potentials, and spectra wouldn't show it as it stands. Members can differ in their site and coverage, and their own records have the known errors."], "members": [{"member": "HfF4", "note": "4f7/2 of Hf in HfF4, bonded to 4 F, and to 2 O of the surface; its sort is unchecked against measurements", "r²SCAN": 23.27, "HSE06": 23.32, "PBEsol": 22.84}, {"member": "HfCl4", "note": "4f7/2 of Hf in HfCl4, bonded to 4 Cl, and to 2 O of the surface; its sort is unchecked against measurements", "r²SCAN": 22.99, "HSE06": 23.0, "PBEsol": 22.53}, {"member": "HfBr4", "note": "4f7/2 of Hf in HfBr4, bonded to 4 Br, and to 2 O of the surface; its sort is unchecked against measurements", "r²SCAN": 22.9, "HSE06": 22.92, "PBEsol": 22.44}, {"member": "HfI4", "note": "4f7/2 of Hf in HfI4, bonded to 4 I, and to 2 O of the surface; its sort is unchecked against measurements", "r²SCAN": 22.34, "HSE06": 22.4, "PBEsol": 21.92}, {"member": "Hf(OMe)4", "note": "4f7/2 of Hf in Hf(OMe)4, bonded to 4 O, and to O of the surface; its own record has a doubt; its sort is unchecked against measurements", "r²SCAN": 21.99, "HSE06": 22.02, "PBEsol": 21.61}, {"member": "HfCp2Cl2", "note": "4f7/2 of Hf in HfCp2Cl2 (which has no bond to the surface), bonded to 2 Cl and 10 C; its sort is unchecked against measurements", "r²SCAN": 21.96, "HSE06": 21.82, "PBEsol": 21.67}, {"member": "HfCp2Me2", "note": "4f7/2 of Hf in HfCp2Me2 (which has no bond to the surface), bonded to 12 C; its sort is unchecked against measurements", "r²SCAN": 20.79, "HSE06": 20.6, "PBEsol": 20.57}, {"member": "Hf(OEt)4", "note": "4f7/2 of Hf in Hf(OEt)4, bonded to 4 O, and to O of the surface; its sort is unchecked against measurements", "r²SCAN": 21.71, "HSE06": 21.74, "PBEsol": 21.37}, {"member": "Hf(MeCp)2Me(OMe)", "note": "4f7/2 of Hf in Hf(MeCp)2Me(OMe) (which has no bond to the surface), bonded to O and 11 C; its sort is unchecked against measurements", "r²SCAN": 21.31, "HSE06": 21.16, "PBEsol": 21.07}, {"member": "HfCp(NMe2)3", "note": "4f7/2 of Hf in HfCp(NMe2)3 (which has no bond to the surface), bonded to 3 N and 5 C; its sort is unchecked against measurements", "r²SCAN": 21.34, "HSE06": 21.29, "PBEsol": 21.03}, {"member": "Hf(OiPr)4", "note": "4f7/2 of Hf in Hf(OiPr)4, bonded to 4 O, and to O of the surface; its sort is unchecked against measurements", "r²SCAN": 21.39, "HSE06": 21.41, "PBEsol": 21.05}, {"member": "Hf(NEtMe)4", "note": "4f7/2 of Hf in Hf(NEtMe)4, bonded to 4 N, and to O of the surface; its sort is unchecked against measurements", "r²SCAN": 20.81, "HSE06": 20.82, "PBEsol": 20.47}], "agreement": {"margin": 0.1, "all methods": {"on_each_member's_sign": {"agree": 12, "disagree": 0}, "on_each_pair's_order": {"agree": 59, "disagree": 0, "too_close_to_tell": 7}}, "HSE06 against r²SCAN": {"on_each_member's_sign": {"agree": 12, "disagree": 0}, "on_each_pair's_order": {"agree": 59, "disagree": 0, "too_close_to_tell": 7}, "mean_difference": -0.025, "mean_absolute_difference_as_percent_of_the_mean_size": 0.3, "mean_absolute_difference_in_changes_between_members_as_percent_of_their_mean_size": 9.5}, "PBEsol against r²SCAN": {"on_each_member's_sign": {"agree": 12, "disagree": 0}, "on_each_pair's_order": {"agree": 60, "disagree": 0, "too_close_to_tell": 6}, "mean_difference": -0.352, "mean_absolute_difference_as_percent_of_the_mean_size": 1.6, "mean_absolute_difference_in_changes_between_members_as_percent_of_their_mean_size": 9.6}}}, {"quantity": "shift of the named atom's line from the free molecule's, in eV", "methods_and_checks": ["Plane-wave PAW DFT in VASP 6.6.1, as the difference of total energies with and without a core hole, corrected on a surface for the hole's periodic images. Each functional takes the same structure, which r²SCAN+rVV10 in our DFT code relaxed, mostly from a learned potential's proposal. Each element's binding energies are tied to one measured line, so the functionals' agreement on their size shows little, and it's their changes between members that test them. The runs have a frozen core, and on our test molecules r²SCAN's 2p shifts of Al, Si, P and S were on average 6 to 7% larger than all-electron PySCF's, by up to 0.6 eV, and some metals' were off by as large a share or more. A small shift whose initial- and final-state parts nearly cancel can be off by a larger one. A member with unlike atoms of an element gives the sort that its note names. Unless the quantity names an element, that atom can be of another element from one member to the next, as the one that binds comes first. Outside metals each face has its own zero, its vacuum level, so a change of binding energy between faces includes that of their potentials, and spectra wouldn't show it as it stands. Members can differ in their site and coverage, and their own records have the known errors."], "members": [{"member": "HfF4", "note": "4f7/2 of Hf in HfF4, bonded to 4 F, and to 2 O of the surface; counted from free HfF4's Hf bonded to 4 F; its sort is unchecked against measurements", "r²SCAN": -1.94, "HSE06": -1.96, "PBEsol": -2.02}, {"member": "HfCl4", "note": "4f7/2 of Hf in HfCl4, bonded to 4 Cl, and to 2 O of the surface; counted from free HfCl4's Hf bonded to 4 Cl; its sort is unchecked against measurements", "r²SCAN": -1.27, "HSE06": -1.27, "PBEsol": -1.35}, {"member": "HfBr4", "note": "4f7/2 of Hf in HfBr4, bonded to 4 Br, and to 2 O of the surface; counted from free HfBr4's Hf bonded to 4 Br; its sort is unchecked against measurements", "r²SCAN": -0.98, "HSE06": -0.96, "PBEsol": -1.05}, {"member": "HfI4", "note": "4f7/2 of Hf in HfI4, bonded to 4 I, and to 2 O of the surface; counted from free HfI4's Hf bonded to 4 I; its sort is unchecked against measurements", "r²SCAN": -0.95, "HSE06": -0.94, "PBEsol": -1.04}, {"member": "Hf(OMe)4", "note": "4f7/2 of Hf in Hf(OMe)4, bonded to 4 O, and to O of the surface; counted from free Hf(OMe)4's Hf bonded to 4 O; its own record has a doubt; its sort is unchecked against measurements", "r²SCAN": 0.46, "HSE06": 0.48, "PBEsol": 0.41}, {"member": "HfCp2Cl2", "note": "4f7/2 of Hf in HfCp2Cl2 (which has no bond to the surface), bonded to 2 Cl and 10 C; counted from free HfCp2Cl2's Hf bonded to 2 Cl and 10 C; its sort is unchecked against measurements", "r²SCAN": -0.25, "HSE06": -0.26, "PBEsol": -0.28}, {"member": "HfCp2Me2", "note": "4f7/2 of Hf in HfCp2Me2 (which has no bond to the surface), bonded to 12 C; counted from free HfCp2Me2's Hf bonded to 12 C; its sort is unchecked against measurements", "r²SCAN": -0.17, "HSE06": -0.18, "PBEsol": -0.23}, {"member": "Hf(OEt)4", "note": "4f7/2 of Hf in Hf(OEt)4, bonded to 4 O, and to O of the surface; counted from free Hf(OEt)4's Hf bonded to 4 O; its sort is unchecked against measurements", "r²SCAN": 0.36, "HSE06": 0.37, "PBEsol": 0.34}, {"member": "Hf(MeCp)2Me(OMe)", "note": "4f7/2 of Hf in Hf(MeCp)2Me(OMe) (which has no bond to the surface), bonded to O and 11 C; counted from free Hf(MeCp)2Me(OMe)'s Hf bonded to O and 11 C; its sort is unchecked against measurements", "r²SCAN": 0.48, "HSE06": 0.47, "PBEsol": 0.46}, {"member": "HfCp(NMe2)3", "note": "4f7/2 of Hf in HfCp(NMe2)3 (which has no bond to the surface), bonded to 3 N and 5 C; counted from free HfCp(NMe2)3's Hf bonded to 3 N and 5 C; its sort is unchecked against measurements", "r²SCAN": 0.89, "HSE06": 0.9, "PBEsol": 0.86}, {"member": "Hf(OiPr)4", "note": "4f7/2 of Hf in Hf(OiPr)4, bonded to 4 O, and to O of the surface; counted from free Hf(OiPr)4's Hf bonded to 4 O; its sort is unchecked against measurements", "r²SCAN": 0.18, "HSE06": 0.18, "PBEsol": 0.15}, {"member": "Hf(NEtMe)4", "note": "4f7/2 of Hf in Hf(NEtMe)4, bonded to 4 N, and to O of the surface; counted from free Hf(NEtMe)4's Hf bonded to 4 N; its sort is unchecked against measurements", "r²SCAN": 0.67, "HSE06": 0.7, "PBEsol": 0.61}], "agreement": {"margin": 0.1, "all methods": {"on_each_member's_sign": {"agree": 12, "disagree": 0}, "on_each_pair's_order": {"agree": 61, "disagree": 0, "too_close_to_tell": 5}}, "HSE06 against r²SCAN": {"on_each_member's_sign": {"agree": 12, "disagree": 0}, "on_each_pair's_order": {"agree": 61, "disagree": 0, "too_close_to_tell": 5}, "mean_difference": 0.00417, "mean_absolute_difference_as_percent_of_the_mean_size": 1.7, "mean_absolute_difference_in_changes_between_members_as_percent_of_their_mean_size": 1.7}, "PBEsol against r²SCAN": {"on_each_member's_sign": {"agree": 12, "disagree": 0}, "on_each_pair's_order": {"agree": 62, "disagree": 0, "too_close_to_tell": 4}, "mean_difference": -0.0517, "mean_absolute_difference_as_percent_of_the_mean_size": 7.2, "mean_absolute_difference_in_changes_between_members_as_percent_of_their_mean_size": 2.9}}}, {"quantity": "shift from the substrate's own line, of a surface atom that the species has changed, in eV", "methods_and_checks": ["Plane-wave PAW DFT in VASP 6.6.1, as the difference of total energies with and without a core hole, corrected on a surface for the hole's periodic images. Each functional takes the same structure, which r²SCAN+rVV10 in our DFT code relaxed, mostly from a learned potential's proposal. Each element's binding energies are tied to one measured line, so the functionals' agreement on their size shows little, and it's their changes between members that test them. The runs have a frozen core, and on our test molecules r²SCAN's 2p shifts of Al, Si, P and S were on average 6 to 7% larger than all-electron PySCF's, by up to 0.6 eV, and some metals' were off by as large a share or more. A small shift whose initial- and final-state parts nearly cancel can be off by a larger one. A member with unlike atoms of an element gives the sort that its note names. Unless the quantity names an element, that atom can be of another element from one member to the next, as the one that binds comes first. Outside metals each face has its own zero, its vacuum level, so a change of binding energy between faces includes that of their potentials, and spectra wouldn't show it as it stands. Members can differ in their site and coverage, and their own records have the known errors."], "members": [{"member": "HfF4", "note": "1s of surface O bonded to H and Si, and to Hf of the species; the mean of 1 at 0.51 and 1 at 1.52 in r²SCAN; its sort is unchecked against measurements", "r²SCAN": 1.01, "HSE06": 1.06, "PBEsol": 0.96}, {"member": "HfCl4", "note": "1s of surface O bonded to H and Si, and to Hf of the species; its sort is unchecked against measurements", "r²SCAN": 0.9, "HSE06": 0.95, "PBEsol": 0.81}, {"member": "HfBr4", "note": "1s of surface O bonded to H and Si, and to Hf of the species; its sort is unchecked against measurements", "r²SCAN": 0.9, "HSE06": 0.95, "PBEsol": 0.81}, {"member": "HfI4", "note": "1s of surface O bonded to H and Si, and to Hf of the species; its sort is unchecked against measurements", "r²SCAN": 0.37, "HSE06": 0.41, "PBEsol": 0.31}, {"member": "Hf(OMe)4", "note": "2p3/2 of surface Si bonded to 4 O, and to O of the species; its own record has a doubt; its sort is unchecked against measurements", "r²SCAN": 0.2, "HSE06": 0.21, "PBEsol": 0.18}, {"member": "Hf(OEt)4", "note": "1s of surface O bonded to H and Si, and to Hf of the species; its sort is unchecked against measurements", "r²SCAN": 1.19, "HSE06": 1.23, "PBEsol": 1.12}, {"member": "Hf(OiPr)4", "note": "1s of surface O bonded to H and Si, and to Hf of the species; its sort is unchecked against measurements", "r²SCAN": 0.18, "HSE06": 0.23, "PBEsol": 0.16}, {"member": "Hf(NEtMe)4", "note": "2p3/2 of surface Si bonded to 4 O, and to N of the species; its sort is unchecked against measurements", "r²SCAN": -0.31, "HSE06": -0.29, "PBEsol": -0.32}], "agreement": {"margin": 0.1, "all methods": {"on_each_member's_sign": {"agree": 8, "disagree": 0}, "on_each_pair's_order": {"agree": 26, "disagree": 0, "too_close_to_tell": 2}}, "HSE06 against r²SCAN": {"on_each_member's_sign": {"agree": 8, "disagree": 0}, "on_each_pair's_order": {"agree": 26, "disagree": 0, "too_close_to_tell": 2}, "mean_difference": 0.0387, "mean_absolute_difference_as_percent_of_the_mean_size": 6.1, "mean_absolute_difference_in_changes_between_members_as_percent_of_their_mean_size": 2.7}, "PBEsol against r²SCAN": {"on_each_member's_sign": {"agree": 8, "disagree": 0}, "on_each_pair's_order": {"agree": 26, "disagree": 0, "too_close_to_tell": 2}, "mean_difference": -0.0512, "mean_absolute_difference_as_percent_of_the_mean_size": 8.1, "mean_absolute_difference_in_changes_between_members_as_percent_of_their_mean_size": 6.2}}}, {"quantity": "Cl 2p3/2 binding energy from the clean face's vacuum level, in eV", "methods_and_checks": ["Plane-wave PAW DFT in VASP 6.6.1, as the difference of total energies with and without a core hole, corrected on a surface for the hole's periodic images. Each functional takes the same structure, which r²SCAN+rVV10 in our DFT code relaxed, mostly from a learned potential's proposal. Each element's binding energies are tied to one measured line, so the functionals' agreement on their size shows little, and it's their changes between members that test them. The runs have a frozen core, and on our test molecules r²SCAN's 2p shifts of Al, Si, P and S were on average 6 to 7% larger than all-electron PySCF's, by up to 0.6 eV, and some metals' were off by as large a share or more. A small shift whose initial- and final-state parts nearly cancel can be off by a larger one. A member with unlike atoms of an element gives the sort that its note names. Unless the quantity names an element, that atom can be of another element from one member to the next, as the one that binds comes first. Outside metals each face has its own zero, its vacuum level, so a change of binding energy between faces includes that of their potentials, and spectra wouldn't show it as it stands. Members can differ in their site and coverage, and their own records have the known errors."], "members": [{"member": "HfCl4", "note": "2p3/2 of Cl in HfCl4, bonded to Hf; its sort is unchecked against measurements", "r²SCAN": 204.17, "HSE06": 204.17, "PBEsol": 204.16}, {"member": "HfCp2Cl2", "note": "2p3/2 of Cl in HfCp2Cl2 (which has no bond to the surface), bonded to Hf; the mean of 1 at 204.06 and 1 at 204.51 in r²SCAN; its sort is unchecked against measurements", "r²SCAN": 204.29, "HSE06": 204.25, "PBEsol": 204.32}], "agreement": {"margin": 0.1, "all methods": {"on_each_member's_sign": {"agree": 2, "disagree": 0}, "on_each_pair's_order": {"agree": 0, "disagree": 0, "too_close_to_tell": 1}}, "HSE06 against r²SCAN": {"on_each_member's_sign": {"agree": 2, "disagree": 0}, "on_each_pair's_order": {"agree": 0, "disagree": 0, "too_close_to_tell": 1}, "mean_difference": -0.02, "mean_absolute_difference_as_percent_of_the_mean_size": 0.0, "mean_absolute_difference_in_changes_between_members_as_percent_of_their_mean_size": 33.3}, "PBEsol against r²SCAN": {"on_each_member's_sign": {"agree": 2, "disagree": 0}, "on_each_pair's_order": {"agree": 1, "disagree": 0}, "mean_difference": 0.01, "mean_absolute_difference_as_percent_of_the_mean_size": 0.0, "mean_absolute_difference_in_changes_between_members_as_percent_of_their_mean_size": 33.3}}}, {"quantity": "O 1s binding energy from the clean face's vacuum level, in eV", "methods_and_checks": ["Plane-wave PAW DFT in VASP 6.6.1, as the difference of total energies with and without a core hole, corrected on a surface for the hole's periodic images. Each functional takes the same structure, which r²SCAN+rVV10 in our DFT code relaxed, mostly from a learned potential's proposal. Each element's binding energies are tied to one measured line, so the functionals' agreement on their size shows little, and it's their changes between members that test them. The runs have a frozen core, and on our test molecules r²SCAN's 2p shifts of Al, Si, P and S were on average 6 to 7% larger than all-electron PySCF's, by up to 0.6 eV, and some metals' were off by as large a share or more. A small shift whose initial- and final-state parts nearly cancel can be off by a larger one. A member with unlike atoms of an element gives the sort that its note names. Unless the quantity names an element, that atom can be of another element from one member to the next, as the one that binds comes first. Outside metals each face has its own zero, its vacuum level, so a change of binding energy between faces includes that of their potentials, and spectra wouldn't show it as it stands. Members can differ in their site and coverage, and their own records have the known errors."], "members": [{"member": "Hf(OMe)4", "note": "1s of O in Hf(OMe)4, bonded to C and Hf, and to Si of the surface; its own record has a doubt; its sort is unchecked against measurements", "r²SCAN": 538.02, "HSE06": 538.04, "PBEsol": 538.09}, {"member": "Hf(OEt)4", "note": "1s of O in Hf(OEt)4, bonded to C and Hf; its sort is unchecked against measurements", "r²SCAN": 536.74, "HSE06": 536.72, "PBEsol": 536.85}, {"member": "Hf(MeCp)2Me(OMe)", "note": "1s of O in Hf(MeCp)2Me(OMe) (which has no bond to the surface), bonded to C and Hf; its sort is unchecked against measurements", "r²SCAN": 537.09, "HSE06": 537.01, "PBEsol": 537.24}, {"member": "Hf(OiPr)4", "note": "1s of O in Hf(OiPr)4, bonded to C and Hf; its sort is unchecked against measurements", "r²SCAN": 536.34, "HSE06": 536.32, "PBEsol": 536.48}], "agreement": {"margin": 0.1, "all methods": {"on_each_member's_sign": {"agree": 4, "disagree": 0}, "on_each_pair's_order": {"agree": 6, "disagree": 0}}, "HSE06 against r²SCAN": {"on_each_member's_sign": {"agree": 4, "disagree": 0}, "on_each_pair's_order": {"agree": 6, "disagree": 0}, "mean_difference": -0.025, "mean_absolute_difference_as_percent_of_the_mean_size": 0.0, "mean_absolute_difference_in_changes_between_members_as_percent_of_their_mean_size": 5.6}, "PBEsol against r²SCAN": {"on_each_member's_sign": {"agree": 4, "disagree": 0}, "on_each_pair's_order": {"agree": 6, "disagree": 0}, "mean_difference": 0.118, "mean_absolute_difference_as_percent_of_the_mean_size": 0.0, "mean_absolute_difference_in_changes_between_members_as_percent_of_their_mean_size": 5.0}}}, {"quantity": "C 1s binding energy from the clean face's vacuum level, in eV", "methods_and_checks": ["Plane-wave PAW DFT in VASP 6.6.1, as the difference of total energies with and without a core hole, corrected on a surface for the hole's periodic images. Each functional takes the same structure, which r²SCAN+rVV10 in our DFT code relaxed, mostly from a learned potential's proposal. Each element's binding energies are tied to one measured line, so the functionals' agreement on their size shows little, and it's their changes between members that test them. The runs have a frozen core, and on our test molecules r²SCAN's 2p shifts of Al, Si, P and S were on average 6 to 7% larger than all-electron PySCF's, by up to 0.6 eV, and some metals' were off by as large a share or more. A small shift whose initial- and final-state parts nearly cancel can be off by a larger one. A member with unlike atoms of an element gives the sort that its note names. Unless the quantity names an element, that atom can be of another element from one member to the next, as the one that binds comes first. Outside metals each face has its own zero, its vacuum level, so a change of binding energy between faces includes that of their potentials, and spectra wouldn't show it as it stands. Members can differ in their site and coverage, and their own records have the known errors."], "members": [{"member": "Hf(OMe)4", "note": "1s of C in Hf(OMe)4, bonded to 3 H and O; its own record has a doubt; its sort is unchecked against measurements", "r²SCAN": 291.67, "HSE06": 291.7, "PBEsol": 291.6}, {"member": "HfCp2Cl2", "note": "1s of C in HfCp2Cl2 (which has no bond to the surface), bonded to H, 2 C and Hf; its sort is unchecked against measurements", "r²SCAN": 290.07, "HSE06": 290.14, "PBEsol": 290.11}, {"member": "HfCp2Me2", "note": "1s of C in HfCp2Me2 (which has no bond to the surface), bonded to 3 H and Hf; the mean of 1 at 287.95 and 1 at 288.59 in r²SCAN; its sort is unchecked against measurements", "r²SCAN": 288.27, "HSE06": 288.29, "PBEsol": 288.35}, {"member": "Hf(OEt)4", "note": "1s of C in Hf(OEt)4, bonded to 2 H, O and C; its sort is unchecked against measurements", "r²SCAN": 291.86, "HSE06": 291.89, "PBEsol": 291.85}, {"member": "Hf(MeCp)2Me(OMe)", "note": "1s of C in Hf(MeCp)2Me(OMe) (which has no bond to the surface), bonded to H, 2 C and Hf; its sort is unchecked against measurements", "r²SCAN": 290.01, "HSE06": 290.08, "PBEsol": 290.07}, {"member": "HfCp(NMe2)3", "note": "1s of C in HfCp(NMe2)3 (which has no bond to the surface), bonded to 3 H and N; its sort is unchecked against measurements", "r²SCAN": 290.91, "HSE06": 290.92, "PBEsol": 290.85}, {"member": "Hf(OiPr)4", "note": "1s of C in Hf(OiPr)4, bonded to H, O and 2 C; its sort is unchecked against measurements", "r²SCAN": 291.55, "HSE06": 291.6, "PBEsol": 291.57}, {"member": "Hf(NEtMe)4", "note": "1s of C in Hf(NEtMe)4, bonded to 3 H and N; its sort is unchecked against measurements", "r²SCAN": 290.85, "HSE06": 290.88, "PBEsol": 290.81}], "agreement": {"margin": 0.1, "all methods": {"on_each_member's_sign": {"agree": 8, "disagree": 0}, "on_each_pair's_order": {"agree": 25, "disagree": 0, "too_close_to_tell": 3}}, "HSE06 against r²SCAN": {"on_each_member's_sign": {"agree": 8, "disagree": 0}, "on_each_pair's_order": {"agree": 25, "disagree": 0, "too_close_to_tell": 3}, "mean_difference": 0.0387, "mean_absolute_difference_as_percent_of_the_mean_size": 0.0, "mean_absolute_difference_in_changes_between_members_as_percent_of_their_mean_size": 1.9}, "PBEsol against r²SCAN": {"on_each_member's_sign": {"agree": 8, "disagree": 0}, "on_each_pair's_order": {"agree": 25, "disagree": 0, "too_close_to_tell": 3}, "mean_difference": 0.0025, "mean_absolute_difference_as_percent_of_the_mean_size": 0.0, "mean_absolute_difference_in_changes_between_members_as_percent_of_their_mean_size": 5.1}}}, {"quantity": "N 1s binding energy from the clean face's vacuum level, in eV", "methods_and_checks": ["Plane-wave PAW DFT in VASP 6.6.1, as the difference of total energies with and without a core hole, corrected on a surface for the hole's periodic images. Each functional takes the same structure, which r²SCAN+rVV10 in our DFT code relaxed, mostly from a learned potential's proposal. Each element's binding energies are tied to one measured line, so the functionals' agreement on their size shows little, and it's their changes between members that test them. The runs have a frozen core, and on our test molecules r²SCAN's 2p shifts of Al, Si, P and S were on average 6 to 7% larger than all-electron PySCF's, by up to 0.6 eV, and some metals' were off by as large a share or more. A small shift whose initial- and final-state parts nearly cancel can be off by a larger one. A member with unlike atoms of an element gives the sort that its note names. Unless the quantity names an element, that atom can be of another element from one member to the next, as the one that binds comes first. Outside metals each face has its own zero, its vacuum level, so a change of binding energy between faces includes that of their potentials, and spectra wouldn't show it as it stands. Members can differ in their site and coverage, and their own records have the known errors."], "members": [{"member": "HfCp(NMe2)3", "note": "1s of N in HfCp(NMe2)3 (which has no bond to the surface), bonded to 2 C and Hf; its sort is unchecked against measurements", "r²SCAN": 403.45, "HSE06": 403.49, "PBEsol": 403.6}, {"member": "Hf(NEtMe)4", "note": "1s of N in Hf(NEtMe)4, bonded to 2 C and Hf, and to Si of the surface; its sort is unchecked against measurements", "r²SCAN": 404.45, "HSE06": 404.56, "PBEsol": 404.58}], "agreement": {"margin": 0.1, "all methods": {"on_each_member's_sign": {"agree": 2, "disagree": 0}, "on_each_pair's_order": {"agree": 1, "disagree": 0}}, "HSE06 against r²SCAN": {"on_each_member's_sign": {"agree": 2, "disagree": 0}, "on_each_pair's_order": {"agree": 1, "disagree": 0}, "mean_difference": 0.075, "mean_absolute_difference_as_percent_of_the_mean_size": 0.0, "mean_absolute_difference_in_changes_between_members_as_percent_of_their_mean_size": 7.0}, "PBEsol against r²SCAN": {"on_each_member's_sign": {"agree": 2, "disagree": 0}, "on_each_pair's_order": {"agree": 1, "disagree": 0}, "mean_difference": 0.14, "mean_absolute_difference_as_percent_of_the_mean_size": 0.0, "mean_absolute_difference_in_changes_between_members_as_percent_of_their_mean_size": 2.0}}}]}